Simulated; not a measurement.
{"property": "migration barrier of a dopant or an impurity", "host": "GeO2", "host_structure": "rutile", "guest": "Cl", "defect": "interstitial Cl", "charge": -1, "unpaired_electrons": 0, "choice_of_charge": "A rough first look in r²SCAN tried the charges +1 and −1. This one was taken as the usual ion. It needn't be the stable one at a given Fermi level.", "definition": "The highest point of the lowest path that was found on which the guest can travel without end in at least one direction, counted from the defect's lowest form (a form is a relaxed local minimum), at a fixed charge and spin. As for diffusion in equilibrium, the path needn't pass through that form, though a guest that starts there has to get out of it first. The guest may take a host atom's site while that atom stays beside it (within 3.3 Å for the lowest form, unless the path has a lower one, and about 4.7 Å on the way, or 0.3 Å more in the larger cell). It leaves out the energy to form the defect, and any trapping at others.", "method": "Plane-wave PAW DFT in our DFT code, on the host's r²SCAN lattice, with the supercell fixed and all atoms free. Forms were relaxed from many starts and joined by climbing-image elastic bands, in r²SCAN at 420 eV, in 96 sites with one mean-value k-point. The search then went on from its low forms and hops in 288 sites with one mean-value k-point. In all it took 110 relaxations and 117 bands in r²SCAN. r²SCAN's barrier is from single points on the deciding structures, at 520 eV with 2×2×2 k-points. HSE06's adds to each of those the change from r²SCAN to HSE06 in the 96-site cell, where both relaxed the forms and the bands. HSE06 had no search of its own. The barrier has no spin polarisation. Single points at 420 eV, with the searches' k-points, then tested the lowest form and the highest saddle against r²SCAN's triplet and, if that lay under 2.5 eV above, against a start with opposite spins. Warnings about magnetism can come from those. A charged cell has a uniform background, and no correction, which would nearly cancel in a barrier. There is no zero-point, thermal, spin–orbit or added dispersion term.", "known_errors": "Against measured barriers of interstitials, r²SCAN missed 13 in covalent semiconductors, mostly silicon, by 0.11 eV on average (at worst 0.75 too low); 5 of H, Li and He in TiO₂, SnO₂ and In₂O₃ by 0.42 eV on average (at worst 1.15 too low); and 10 loosely measured ones, most in nitrides, by 0.43 eV on average (at worst 1.15 too low). HSE06 did about as well. None was of a halogen or in HfO₂, ZrO₂ or Al₂O₃, and a measured barrier can include trapping or be along a harder direction. The search can miss a lower form or path. A second one, with other random starts and twice the effort, moved 3 of 97 barriers by over 0.1 eV. VASP, on the same structures, came within 0.02 eV of 18 r²SCAN barriers of closed-shell defects in hosts with a gap, on average, and 0.11 at worst.", "doubts": ["Some of these results are doubtful; see the notes after them."], "migration_barrier_eV": {"r2SCAN": 0.25, "HSE06": 0.23}, "r2SCAN_barrier_is_for_travel": "along [0 0 1]", "directions": {"about": "These are r²SCAN's as relaxed, and those by extent count from form A. Directions and planes are in the conventional cell, and stand for their equivalents, which together may span more dimensions than one path does. All but the lowest had a lighter search, and so are upper bounds.", "r2SCAN_barriers_by_extent_of_travel_eV": {"along [0 0 1]": 0.25, "in all three dimensions": 0.47}, "if_it_never_rests_on_a_host_site": {"r2SCAN_barrier_eV": 0.21, "from_a_form_whose_r2SCAN_energy_is_eV": 0.04, "which_is": "Cl 0.9 Å from a site of O, with a displaced O atom 2.3 Å from it. Nearest to the guest are 1 Ge at 2.15 Å, 6 O at 2.26 to 2.50 Å and 2 Ge at 2.38 Å."}}, "path": {"about": "Structures and energies here are r²SCAN's as relaxed, before the final single points, and energies count from form A. A letter stands for all of a form's copies by symmetry, and a hop may be taken either way. Up to five of the lowest forms are listed, with those on the path. Other atoms than those named may lie well off their sites.", "forms": {"A": {"r2SCAN_energy_eV": 0.0, "is": "Cl on a site of O, with a displaced O atom 3.1 Å from it. Nearest to the guest are 3 Ge at 2.20 to 2.25 Å and 7 O at 2.59 to 2.73 Å."}, "B": {"r2SCAN_energy_eV": 0.04, "is": "Cl 0.9 Å from a site of O, with a displaced O atom 2.3 Å from it. Nearest to the guest are 1 Ge at 2.15 Å, 6 O at 2.26 to 2.50 Å and 2 Ge at 2.38 Å."}, "C": {"r2SCAN_energy_eV": 0.04, "is": "Cl between the sites. Nearest to the guest are 2 Ge at 2.14 to 2.22 Å and 5 O at 2.27 to 2.53 Å."}, "D": {"r2SCAN_energy_eV": 0.14, "is": "Cl on a site of O, with a displaced O atom 2.9 Å from it. Nearest to the guest are 3 Ge at 2.21 Å and 8 O at 2.70 to 2.73 Å."}, "E": {"r2SCAN_energy_eV": 0.26, "is": "Cl on a site of O, with a displaced O atom 3.0 Å from it. Nearest to the guest are 3 Ge at 2.20 to 2.22 Å and 5 O at 2.58 to 2.68 Å."}}, "hops": [{"hop": 1, "between": ["C", "B"], "largest_moves": "Cl by 1.1 Å and O by 0.9 Å", "r2SCAN_energies_along_it_eV": [0.04, 0.14, 0.25, 0.18, 0.04], "is_the_highest": true}, {"hop": 2, "between": ["C", "B"], "largest_moves": "O by 1.0 Å and Cl by 0.8 Å", "r2SCAN_energies_along_it_eV": [0.04, 0.16, 0.23, 0.13, 0.04]}], "a_sequence_of_hops_that_repeats": [1, 2], "at_the_highest_saddle": "Nearest to the guest are 4 Ge at 2.15 to 2.69 Å, 4 O at 2.26 to 2.38 Å and 2 O at 2.63 Å.", "r2SCAN_top_of_the_lowest_path_found_that_passes_through_A_as_relaxed_eV": 0.68}, "r2SCAN_as_relaxed_by_sites_in_the_supercell_eV": {"96": 0.24, "288": 0.25, "96, for the larger cell's form and saddle": 0.24}, "structures": {"about": "The cells are the host's r²SCAN ones. The atoms are those within 4.5 Å of the guest, in Å from it, as r²SCAN relaxed them. The saddle needn't lie beside the lowest form.", "space_group": "P4_2/mnm (136)", "conventional_cell_ang": [[4.41, 0.0, 0.0], [0.0, 4.41, 0.0], [0.0, 0.0, 2.87]], "supercell_ang": [[8.821, 8.821, 8.609], [8.821, -8.821, -8.609], [-8.821, 8.821, -8.609]], "lowest_form": ["Cl 0.00 0.00 0.00", "Ge 1.00 -1.17 -1.58", "Ge 1.00 -1.18 1.57", "Ge -1.68 1.49 -0.12", "O 0.24 1.55 2.07", "O 1.75 -1.93 -0.02", "O -2.23 0.42 1.39", "O -0.57 2.11 -1.58", "O 2.26 0.26 -1.49", "O -2.24 0.37 -1.51", "O 2.31 0.22 1.45", "O -0.42 -2.45 1.40", "O -0.44 -2.41 -1.48", "O 0.04 -0.21 -2.92", "O -0.07 -0.50 2.93", "O 1.66 2.48 -0.05", "O -1.09 2.83 0.79", "O -2.64 -1.85 -0.03", "Ge 3.07 1.16 -0.02", "Ge -1.27 1.17 2.86", "Ge -1.34 1.19 -2.94", "Ge -1.32 -3.26 -0.03", "Ge 0.61 3.18 1.38", "Ge 0.86 3.43 -1.47", "Ge -3.52 -0.99 1.40", "O 1.77 -1.95 -2.98", "Ge -3.55 -1.02 -1.47", "O 1.81 -1.98 2.94", "O -3.15 2.45 -0.13", "O 1.71 2.51 -2.90", "O -2.65 -1.87 2.83", "O -2.67 -1.87 -2.90", "Ge 3.06 1.22 2.87", "Ge 3.08 1.17 -2.91", "O -4.40 -0.15 -0.04", "O 4.43 -0.19 -0.04", "O 2.00 2.72 2.93", "O 0.21 4.48 -0.11"], "highest_saddle": ["Cl 0.00 0.00 0.00", "Ge 2.04 0.25 -0.65", "O 0.89 -1.92 -0.79", "O -1.96 -0.86 0.82", "O 1.44 1.50 1.05", "Ge -0.19 -2.21 0.74", "O -1.45 1.75 -0.71", "Ge -0.28 2.37 0.82", "O 1.10 1.08 -2.14", "O 0.59 -1.26 2.23", "Ge -2.61 0.13 -0.64", "O -1.67 -0.74 -2.06", "O -1.16 1.47 2.22", "O 2.76 -0.68 0.79", "Ge 1.93 0.21 2.25", "Ge -0.28 -2.21 -2.09", "Ge -0.36 2.36 -2.09", "O -1.23 -2.98 -0.64", "O 0.53 3.20 -0.65", "Ge -2.57 0.11 2.22", "O 2.79 -0.68 -2.08", "O -3.44 1.00 0.80", "O 3.33 1.52 -0.65", "O 0.56 -1.25 -3.51", "O 1.03 -3.60 0.85", "O -1.14 -2.96 2.21", "O 1.05 1.01 3.69", "Ge 1.88 0.14 -3.52", "O -1.18 1.48 -3.52", "O 0.44 3.34 2.29", "O -1.67 -0.74 3.65", "O -3.44 0.94 -2.11", "O -1.67 3.72 0.81", "O -3.94 -1.23 -0.66", "Ge -0.29 -2.08 3.64", "Ge -2.51 0.09 -3.50", "O 3.42 1.43 2.28", "Ge -0.33 2.35 3.66", "O 0.97 -3.69 -2.19", "O 3.26 -2.97 -0.65"]}, "notes_on_the_results": {"doubts": ["In r²SCAN a form with the displaced host atom further from the guest, or the host further rearranged, lies up to 0.3 eV below the lowest compact form. It isn't the zero here, so the barrier may be too low by that much, or the defect may break up before it travels."]}, "warnings_in_any_run_including_those_set_aside": {"cutoff_below_recommended": "The cutoff of 420 eV is below the recommended 500 eV.", "neb_end_point": "The first end point is at least 0.060 eV higher than another geometry on the same side of the energy maximum, so the barrier from this end point is underestimated.", "barrier_in_doubt": "The path is highest at an end point, so it has no barrier, to the accuracy of force_tolerance.", "lost_moment": "An atom or the cell lost its initial magnetic moment."}, "run_times": ["a first look at one charge, with several r²SCAN relaxations side by side, in our DFT code (97 atoms): 288 s on 16 vCPUs (AMD EPYC).", "a stretch of the search, which is many r²SCAN relaxations and elastic bands, in our DFT code, 4 runs (97 to 289 atoms): 2,048 to 6,360 s each on 16 vCPUs (AMD EPYC).", "r²SCAN single point, in our DFT code, 2 runs (97 atoms): 15 to 18 s each on 16 vCPUs (AMD EPYC).", "r²SCAN single point, at the higher cutoff and on the finer mesh, in our DFT code, 4 runs (289 atoms): 334 to 392 s each on 16 vCPUs (AMD EPYC).", "relaxations in r²SCAN and then in HSE06, in our DFT code, 3 runs (97 atoms): 83 to 87 s each on 16 vCPUs (AMD EPYC).", "elastic bands in r²SCAN and then in HSE06, with their ends' relaxations, in our DFT code (97 atoms): 526 s on 16 vCPUs (AMD EPYC).", "HSE06 single point, in our DFT code (97 atoms): 61 s on 16 vCPUs (AMD EPYC).", "r²SCAN single points that test a closed shell against spin-polarised states, in our DFT code, 2 runs (97 to 289 atoms): 49 to 649 s each on 16 vCPUs (AMD EPYC).", "r²SCAN and HSE06 single points that test a closed shell against spin-polarised states, in our DFT code (97 atoms): 243 s on 16 vCPUs (AMD EPYC)."]}